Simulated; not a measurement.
{"title": "First ligand exchange, on hydroxylated monoclinic HfO₂(-111), with 2.3 terminal OH and 2.3 bridging OH per nm²: SiMe₃(OEt) binds at O–H and loses OEt as EtOH", "sort": "first ligand exchange", "process": "Steps of this sort occur in an inhibitor's adsorption for area-selective deposition. These molecules and this surface are one of many combinations that were calculated for comparison, and need not be a working process.", "equation": "O–H* + SiMe₃(OEt) → O–SiMe₃* + EtOH", "notation": "A star marks what is bound to the surface. Me is methyl and OEt is ethoxo.", "surface": "hydroxylated monoclinic HfO₂(-111), with 2.3 terminal OH and 2.3 bridging OH per nm²", "molecules": ["SiMe₃(OEt), ethoxytrimethylsilane", "EtOH, ethanol"], "series": [{"series": "on several surfaces: SiMe₃(OEt) binds at X–H and loses OEt as EtOH", "what_changes": "the surface", "here": "hydroxylated monoclinic HfO₂(-111), with 2.3 terminal OH and 2.3 bridging OH per nm²"}, {"series": "on hydroxylated monoclinic HfO₂(-111), with 2.3 terminal OH and 2.3 bridging OH per nm²: SiMe₃L binds at O–H and loses L as HL", "what_changes": "the ligand L", "here": "OEt"}, {"series": "on hydroxylated monoclinic HfO₂(-111), with 2.3 terminal OH and 2.3 bridging OH per nm²: a precursor of Si binds at O–H and loses OEt as EtOH", "what_changes": "the rest of the precursor", "here": "SiMe₃(OEt)"}], "method": {"slab": "The slab was cut from the bulk crystal, with 3 trilayers, of which the lowest is held. Water was split on it, at places that were sought with the learned potential PET-MAD and ranked in r²SCAN+rVV10. Its back has the same ending, which is held too. The cell has r²SCAN+rVV10's own lattice constants. A terminal OH can lean over to bridge two Hf at almost no change of energy, so an adsorbate can move it. On the like face of ZrO₂ every OH is bridging. For this record DFT relaxed all but the 45 held atoms of the slab's 126 (Hf₃₆H₁₂O₇₈), in a periodic cell of 11.87 by 12.09 Å at 114° (1.31 nm²) that is 27.5 Å high.", "dft": "Plane-wave PAW DFT in our DFT code, with a cutoff of 540 eV (around which the plane waves fade out), the Γ point alone, Gaussian smearing of 0.01 eV and a dipole correction. Each gas is one molecule in a box, at the same cutoff. Structures were converged on r²SCAN+rVV10's own forces, to 0.03 eV/Å unless a doubt says otherwise, by our optimiser, in which a learned potential only chooses the next point. Each energy is then a single point with a search for lower electronic states, magnetic ones included. The values in HSE06-D3(BJ), rev-vdW-DF2, RPBE and ωB97M-V are such single points on r²SCAN+rVV10's structures, and not those methods' own minima or saddles. RPBE has no dispersion term, so can put a state that dispersion binds, as it does a large adsorbed molecule, far too high.", "search": "Paths were searched with the potential PET-MAD (PET-MAD-S 1.6, learned from r²SCAN without spin), with D3(BJ) added. From 8 choices of reacting atoms it relaxed 224 poses with the bonds half made, tried to climb from 44 of them to saddles, and drove the bonds from 20 other starts, and found 26 paths, repeats included. The choices were of these sorts: at an OH bonded to one Hf, with that group's own hydrogen; at an OH bonded to two Hf, with that group's own hydrogen; at an OH bonded to two Hf, with the proton of a neighbour, an OH bonded to one Hf; at an OH bonded to one Hf, with the proton of a neighbour, an OH bonded to two Hf; at an O atom bonded to three Hf, with the proton of a neighbour, an OH bonded to two Hf; at an O atom bonded to three Hf, with the proton of a neighbour, an OH bonded to one Hf. A second learned potential made 187 further searches for saddles and relaxed 200 poses of the adsorbed gas. 5 of the lowest paths were then tried in DFT. The record gives one that runs downhill from the gas if there is one, and otherwise the lowest, preferring those without side reactions. Each saddle has a negative curvature in DFT, and was followed down on both sides. A lower path, or another reaction altogether, may exist. Any barrier between the gas and the path's start wasn't searched for in DFT.", "zero_point_terms": "They are harmonic, from the vibrations of 10 atoms at and around the reacting bonds, with all the others held. Each is for r²SCAN+rVV10's own states, and needn't suit a method whose value is between others. None is given for a value whose free molecule isn't wholly among those atoms. ", "warnings": "The optimiser's points go through the program's interface for dynamics, which can warn of a trajectory's energy whenever the search jumps to an unrelated structure. A real change of electronic state at a given structure shows against its single point, and is then listed as a doubt."}, "known_errors": ["This sort of step missed our check against measurements. Against 4 measured apparent activation energies, of silanes with silica's OH and of water with Al–CH₃, with zero-point terms added, r²SCAN+rVV10 was off by 0.27 eV on average (31% of their mean size), and too low in 2. On the same structures the error was 0.26 eV (30%) in HSE06-D3(BJ), 0.28 eV (33%) in rev-vdW-DF2, 0.48 eV (56%) in RPBE. Of 5 differences over 0.3 eV between those cases, r²SCAN+rVV10 had the right sign in 3, and was off by 0.45 eV (55%) on average. One reference was measured in supercritical CO₂, and one is our slope through two measured rates. No barrier of a metal precursor, or on a nitride, was checked. As a rough test of energies, one molecule's ligand exchanges in r²SCAN+rVV10 released this share of a whole cycle's measured heat, which includes the film's condensation: 72% for Al₂O₃.", "In 97 random steps of this kind, searched with one potential, a second search with twice the tries found a path more than 0.1 eV lower, or one with no barrier, in 16, where barriers averaged 0.9 eV. Three slower ones hadn't ended, and neither search can find a mechanism that wasn't among its routes.", "On our structures, mostly of non-metals, VASP's single points repeated 133 of r²SCAN+rVV10's barriers to 0.008 eV on average (1% of their mean size), and 159 reaction energies to 0.012 eV (1%). A finer k-mesh moved such values by under 0.01 eV on average (under 1%), and by 0.17 eV at most.", "Energies are electronic ones, extrapolated to no smearing, with no zero-point, thermal or entropy terms and no spin–orbit coupling. They hold for this slab and coverage, and the slab's size wasn't varied for this case."], "doubts": ["Some of these results are doubtful; see the notes after them."], "reacting_bonds": {"site_and_mechanism": "at an OH bonded to two Hf, with that group's own hydrogen", "bonds_to_form": ["H118–O142", "Si127–O115"], "bonds_to_break": ["O115–H118", "Si127–O142"]}, "outcome": "Two saddles were found on the path. The path's largest rise is from intermediate 1 to the products apart.", "values": [{"quantity": "barrier, with further reactions"}, {"quantity": "saddle's energy from the gas"}, {"quantity": "reverse barrier, with further reactions"}, {"quantity": "largest rise, with further reactions"}, {"quantity": "adsorption energy", "definition": "The energy of the path's start less that of the reactants apart. It's negative where the gas binds, before it reacts. Only places near the reacting sites were searched.", "eV": {"r²SCAN+rVV10": -1.28, "HSE06-D3(BJ)": -1.33, "rev-vdW-DF2": -1.02, "RPBE": 0.49, "ωB97M-V": -1.38}, "agreement": "The slab's 4 methods with dispersion agree on the sign, and span 0.36 eV, or 28% of r²SCAN+rVV10's value. RPBE, without dispersion, has the opposite sign to r²SCAN+rVV10."}, {"quantity": "reaction energy", "definition": "The energy of the products apart less that of the reactants apart. It's negative where the step releases energy. The surface after was relaxed from this path's end, and may not be in its lowest form.", "eV": {"r²SCAN+rVV10": -0.3, "HSE06-D3(BJ)": -0.5, "rev-vdW-DF2": -0.2, "RPBE": 0.39, "ωB97M-V": -0.36}, "agreement": "The slab's 4 methods with dispersion agree on the sign, and span 0.30 eV, or 100% of r²SCAN+rVV10's value. RPBE, without dispersion, has the opposite sign to r²SCAN+rVV10."}, {"quantity": "reaction energy to the lowest product found", "definition": "The same equation's energy, to the lowest product of a separate search over sites and conformers, which a learned potential proposed and DFT relaxed. No path to that product was calculated. This case's series take this value. Its route or site, before it relaxed: at an OH bonded to two Hf, with the proton of a neighbour, an OH bonded to one Hf. In it O115 is bonded to Si127, Hf92 and Hf108; H118 is bonded to O121; O121 is bonded to H118, Hf97 and Hf107; Si127 is bonded to O115, C128, C136 and C132.", "eV": {"r²SCAN+rVV10": -0.53, "HSE06-D3(BJ)": -0.69, "rev-vdW-DF2": -0.42, "RPBE": 0.23, "ωB97M-V": -0.63}, "agreement": "The slab's 4 methods with dispersion agree on the sign, and span 0.27 eV, or 51% of r²SCAN+rVV10's value. RPBE, without dispersion, has the opposite sign to r²SCAN+rVV10."}, {"quantity": "reaction energy before anything leaves", "definition": "The energy of the path's end less that of the reactants apart.", "eV": {"r²SCAN+rVV10": -1.27, "HSE06-D3(BJ)": -1.35, "rev-vdW-DF2": -0.97, "RPBE": 0.77, "ωB97M-V": -1.34}, "agreement": "The slab's 4 methods with dispersion agree on the sign, and span 0.38 eV, or 30% of r²SCAN+rVV10's value. RPBE, without dispersion, has the opposite sign to r²SCAN+rVV10."}, {"quantity": "desorption energy of what leaves", "definition": "The energy of the products apart less that of the path's end. It includes the surface's relaxation afterwards, and no barrier to it was searched for.", "eV": {"r²SCAN+rVV10": 0.97, "HSE06-D3(BJ)": 0.86, "rev-vdW-DF2": 0.77, "RPBE": -0.38, "ωB97M-V": 0.98}, "agreement": "The slab's 4 methods with dispersion agree on the sign, and span 0.21 eV, or 22% of r²SCAN+rVV10's value. RPBE, without dispersion, has the opposite sign to r²SCAN+rVV10."}], "notes": ["Where two minima follow each other on the path, the saddle between them wasn't located. They can differ in conformation or in bonding.", "No rate is given, since the barrier or the vibrations that were calculated don't support one."], "states": {"about": "All of these are r²SCAN+rVV10's, unless a key names another method. An atom's number is its place in the cell, and a bonded neighbour is any atom within about 1.3 times the sum of the covalent radii, which at a saddle can be a mere contact. Energies count from the surface before the step, with any arriving gas far away. An imaginary wavenumber is from DFT's curvature along a direction that the optimiser's model gave, so its size is a lower limit. Stiff vibrations are the harmonic ones above 1300 cm⁻¹, of the atoms around the reacting bonds alone. A slab's gap and edges are those of the whole thin slab at its k-points, surface states and underside included, so they aren't the material's own. Where a molecule has no bound empty level, its LUMO is a state of its box. The dipole is the whole cell's, and is positive where its positive end is on top.", "in_order": [{"state": "the surface before the step", "is": "a minimum", "lengths_Å": {"O115–H118": 0.99}, "stiff_vibrations_per_cm": [3171], "bonded_neighbours_Å": {"O115": "H118 0.99, Hf108 2.12, Hf92 2.17", "H118": "O115 0.99"}, "bader_charges_e": {"O115": -1.32, "H118": 0.63}, "gap_eV": {"r²SCAN+rVV10": 4.86, "HSE06-D3(BJ)": 5.98}, "band_edges_from_the_vacuum_eV": {"r²SCAN+rVV10": {"highest_filled": -7.01, "lowest_empty": -2.15}, "HSE06-D3(BJ)": {"highest_filled": -7.74, "lowest_empty": -1.76}}, "dipole_e_Å": 0.01}, {"state": "the arriving gas", "is": "a molecule of SiC₅H₁₄O", "lengths_Å": {"Si127–O142": 1.65}, "bonded_neighbours_Å": {"Si127": "O142 1.65, C136 1.86, C128 1.87, C132 1.87", "O142": "C141 1.42, Si127 1.65"}, "bader_charges_e": {"Si127": 3.05, "O142": -1.42}, "homo_lumo_gap_eV": {"r²SCAN+rVV10": 6.22, "HSE06-D3(BJ)": 6.65}}, {"state": "the path's start", "is": "a minimum", "energy_eV": -1.28, "lengths_Å": {"H118–O142": 3.05, "Si127–O115": 3.02, "O115–H118": 0.99, "Si127–O142": 1.73}, "stiff_vibrations_per_cm": [3167], "bonded_neighbours_Å": {"O115": "H118 0.99, Hf92 2.14, Hf108 2.15", "H118": "O115 0.99", "Si127": "O142 1.73, C128 1.86, C136 1.86, C132 1.87", "O142": "C141 1.47, Si127 1.73, Hf108 2.40"}, "bader_charges_e": {"O115": -1.33, "H118": 0.63, "Si127": 3.02, "O142": -1.4, "sum over the atoms from the gas": 0.03}, "gap_eV": {"r²SCAN+rVV10": 4.84, "HSE06-D3(BJ)": 5.95}, "dipole_e_Å": 0.48, "other_bonds_since_the_reactants": "Hf108–O142 formed"}, {"state": "saddle 1", "is": "a saddle", "energy_eV": -0.65, "lengths_Å": {"H118–O142": 2.61, "Si127–O115": 2.06, "O115–H118": 1.04, "Si127–O142": 1.87}, "angles_deg": {"O115–H118–O142": 63, "Si127–O142–H118": 63, "H118–O115–Si127": 97, "O142–Si127–O115": 72}, "imaginary_wavenumber_per_cm": 98, "stiff_vibrations_per_cm": [1327, 2445], "bonded_neighbours_Å": {"O115": "H118 1.04, Si127 2.06, Hf92 2.21, Hf108 2.25", "H118": "O115 1.04", "Si127": "O142 1.87, O115 2.06, C128 1.88, C132 1.90, C136 1.90", "O142": "C141 1.44, Si127 1.87, Hf108 2.16"}, "bader_charges_e": {"O115": -1.4, "H118": 0.64, "Si127": 3.01, "O142": -1.34}, "gap_eV": {"r²SCAN+rVV10": 4.41, "HSE06-D3(BJ)": 5.4}, "dipole_e_Å": 0.13, "other_bonds_since_the_reactants": "Hf108–O142 formed"}, {"state": "intermediate 1", "is": "a minimum", "energy_eV": -1.42, "lengths_Å": {"H118–O142": 3.31, "Si127–O115": 1.69, "O115–H118": 1.77, "Si127–O142": 3.04}, "stiff_vibrations_per_cm": [3111], "bonded_neighbours_Å": {"O115": "Si127 1.69, Hf92 2.18, Hf108 2.34", "H118": "O121 0.99", "Si127": "O115 1.69, C132 1.87, C128 1.87, C136 1.88", "O142": "C141 1.41, Hf108 1.98"}, "bader_charges_e": {"O115": -1.55, "H118": 0.64, "Si127": 3.03, "O142": -1.24}, "gap_eV": {"r²SCAN+rVV10": 4.28, "HSE06-D3(BJ)": 5.41}, "dipole_e_Å": 0.24, "other_bonds_since_the_reactants": "Hf108–O142 and H118–O121 formed"}, {"state": "intermediate 2", "is": "a minimum", "energy_eV": -0.58, "lengths_Å": {"H118–O142": 1.46, "Si127–O115": 1.7, "O115–H118": 1.04, "Si127–O142": 3.35}, "other_bonds_since_the_reactants": "Hf108–O142 formed, and Hf108–O115 parted"}, {"state": "saddle 2", "is": "a saddle", "energy_eV": -0.54, "lengths_Å": {"H118–O142": 1.2, "Si127–O115": 1.68, "O115–H118": 1.21, "Si127–O142": 3.23}, "angles_deg": {"O115–H118–O142": 165, "Si127–O142–H118": 27, "H118–O115–Si127": 99, "O142–Si127–O115": 46}, "imaginary_wavenumber_per_cm": 568, "stiff_vibrations_per_cm": [1761], "bonded_neighbours_Å": {"O115": "H118 1.21, Si127 1.68, Hf92 2.19", "H118": "O142 1.20, O115 1.21", "Si127": "O115 1.68, C132 1.87, C128 1.87, C136 1.87", "O142": "H118 1.20, C141 1.43, Hf108 2.05"}, "bader_charges_e": {"O115": -1.52, "H118": 0.63, "Si127": 3.04, "O142": -1.24}, "gap_eV": {"r²SCAN+rVV10": 4.82, "HSE06-D3(BJ)": 5.95}, "dipole_e_Å": 0.36, "other_bonds_since_the_reactants": "Hf108–O142 formed, and Hf108–O115 parted"}, {"state": "the path's end", "is": "a minimum", "energy_eV": -1.27, "lengths_Å": {"H118–O142": 1.02, "Si127–O115": 1.67, "O115–H118": 2.52, "Si127–O142": 2.81}, "stiff_vibrations_per_cm": [1505, 2722], "bonded_neighbours_Å": {"O115": "Si127 1.67, Hf92 2.11, Hf108 2.26", "H118": "O142 1.02", "Si127": "O115 1.67, C136 1.87, C128 1.87, C132 1.88", "O142": "H118 1.02, C141 1.43, Hf108 2.32"}, "bader_charges_e": {"O115": -1.53, "H118": 0.65, "Si127": 3.04, "O142": -1.24}, "gap_eV": {"r²SCAN+rVV10": 4.84, "HSE06-D3(BJ)": 5.98}, "dipole_e_Å": 0.42, "other_bonds_since_the_reactants": "Hf108–O142 formed"}, {"state": "the surface after the step", "is": "a minimum", "lengths_Å": {"Si127–O115": 1.67}, "bonded_neighbours_Å": {"O115": "Si127 1.67, Hf92 2.14, Hf108 2.16", "Si127": "O115 1.67, C132 1.86, C136 1.87, C128 1.87"}, "bader_charges_e": {"O115": -1.53, "Si127": 3.05}, "gap_eV": {"r²SCAN+rVV10": 4.86, "HSE06-D3(BJ)": 5.98}, "band_edges_from_the_vacuum_eV": {"r²SCAN+rVV10": {"highest_filled": -6.72, "lowest_empty": -1.86}, "HSE06-D3(BJ)": {"highest_filled": -7.46, "lowest_empty": -1.48}}, "dipole_e_Å": 0.21}, {"state": "the leaving gas", "is": "a molecule of C₂H₆O", "lengths_Å": {"H118–O142": 0.96}, "stiff_vibrations_per_cm": [1329, 3831], "bonded_neighbours_Å": {"H118": "O142 0.96", "O142": "H118 0.96, C141 1.43"}, "bader_charges_e": {"H118": 0.56, "O142": -1.11}, "homo_lumo_gap_eV": {"r²SCAN+rVV10": 6.35, "HSE06-D3(BJ)": 6.97}}]}, "structures": {"about": "Positions in Å of the reacting groups and the atoms that hold them, with the vacuum along +z. The slab is periodic in its plane, so two bonded atoms may be printed a cell apart. The minima and saddles are r²SCAN+rVV10's.", "the path's start": "Hf92 7.73 5.37 14.49; Hf108 4.98 7.16 15.18; O115 6.75 6.36 16.11; H118 7.26 7.12 16.50; Si127 5.14 5.92 18.63; C128 5.26 4.18 17.99; H129 5.90 4.11 17.11; H130 5.71 3.56 18.77; H131 4.28 3.75 17.78; C132 4.05 5.82 20.14; H133 3.06 5.41 19.93; H134 3.92 6.76 20.68; H135 4.54 5.12 20.83; C136 6.80 6.61 19.14; H137 7.62 6.08 18.64; H138 6.89 7.66 18.88; H139 6.94 6.50 20.22; C140 3.89 9.08 18.68; C141 3.32 7.84 18.03; O142 4.38 6.98 17.50; H143 4.47 8.83 19.57; H144 4.53 9.61 17.98; H145 3.07 9.74 18.97; H146 2.72 7.25 18.72; H147 2.67 8.10 17.20", "saddle 1": "Hf92 7.74 5.34 14.48; Hf108 4.96 7.19 15.17; O115 6.79 6.36 16.19; H118 7.34 7.20 16.42; Si127 6.15 5.94 18.09; C128 5.27 4.28 18.04; H129 5.76 3.62 17.31; H130 5.39 3.80 19.01; H131 4.20 4.33 17.82; C132 5.95 6.73 19.81; H133 4.93 6.89 20.17; H134 6.46 7.70 19.83; H135 6.46 6.09 20.53; C136 7.96 5.42 18.36; H137 8.30 4.71 17.60; H138 8.66 6.26 18.35; H139 8.04 4.93 19.33; C140 3.61 8.74 18.62; C141 3.64 7.37 17.98; O142 4.89 7.08 17.32; H143 4.40 8.85 19.37; H144 3.74 9.51 17.86; H145 2.64 8.89 19.10; H146 3.45 6.58 18.71; H147 2.84 7.30 17.23", "saddle 2": "Hf92 7.80 5.32 14.53; Hf108 4.88 7.23 15.04; O115 7.25 5.97 16.56; H118 6.30 6.62 16.94; Si127 7.62 5.18 18.00; C128 6.09 4.21 18.48; H129 6.07 3.27 17.91; H130 6.09 3.95 19.54; H131 5.18 4.77 18.26; C132 8.06 6.51 19.23; H133 7.34 7.32 19.27; H134 9.03 6.95 18.96; H135 8.17 6.09 20.23; C136 9.06 3.98 17.97; H137 8.96 3.20 17.21; H138 10.02 4.49 17.88; H139 9.05 3.45 18.93; C140 5.27 9.18 18.43; C141 4.76 7.76 18.26; O142 5.23 7.14 17.06; H143 6.34 9.24 18.25; H144 4.77 9.84 17.72; H145 5.04 9.54 19.43; H146 5.07 7.14 19.10; H147 3.67 7.74 18.23", "the path's end": "Hf92 7.75 5.34 14.50; Hf108 5.03 7.17 15.18; O115 6.78 6.16 16.18; H118 6.43 8.44 17.20; Si127 6.92 5.65 17.77; C128 5.26 5.12 18.45; H129 4.93 4.20 17.97; H130 5.36 4.92 19.52; H131 4.47 5.87 18.32; C132 7.77 6.86 18.93; H133 7.26 7.80 19.13; H134 8.78 7.08 18.55; H135 7.91 6.35 19.88; C136 8.04 4.16 17.95; H137 7.75 3.33 17.30; H138 9.08 4.42 17.79; H139 7.93 3.80 18.97; C140 5.15 10.17 18.42; C141 4.71 8.74 18.25; O142 5.50 8.03 17.29; H143 6.20 10.24 18.71; H144 5.03 10.76 17.51; H145 4.55 10.66 19.20; H146 4.79 8.21 19.21; H147 3.67 8.69 17.92"}, "notes_on_the_results": {"doubts": ["Intermediate 2 lies 0.83 eV above intermediate 1. No path up to it was converged, so a higher saddle may lie there.", "By intermediate 1, H118–O121 formed too. The equation doesn't show that, and the energies include it.", "The barrier counts from a well 0.13 eV below the whole adsorbed gas, in which a ligand has passed to the surface (Hf108–O142 formed). It isn't that of a direct exchange."]}, "run_times": ["search for the step's paths with the learned potential PET-MAD and D3(BJ) (147 atoms): 9,197 s on 16 vCPUs (Intel Xeon).", "first guesses at the step's saddles with the learned potential PET-MAD and D3(BJ) (147 atoms): 745 s on 16 vCPUs (AMD EPYC).", "searches for saddles and their ends with a learned potential, and not DFT, 3 runs (147 atoms): 42 to 701 s each on one shared H100.", "turning groups about their bonds, with no energies: 3 s on 4 vCPUs (AMD EPYC).", "relaxations with a learned potential, and not DFT, 2 runs (138 to 147 atoms): 31 to 44 s each on one shared H100.", "checks of the proposed structures with the learned potential PET-MAD and D3(BJ), 2 runs (147 atoms): 97 to 487 s each on 8 vCPUs (AMD EPYC).", "r²SCAN+rVV10 relaxation in our DFT code, with the learned potential PET-MAD choosing the steps, 10 runs (126 to 147 atoms): 44 to 270 s each on 16 vCPUs (AMD EPYC, Intel Xeon).", "r²SCAN+rVV10 single point in our DFT code, with a search for lower electronic states, 16 runs (126 to 147 atoms): 99 to 501 s each on 16 vCPUs (AMD EPYC, Intel Xeon).", "r²SCAN+rVV10 relaxation of a molecule in our DFT code, with the learned potential PET-MAD choosing the steps, 3 runs (9 to 21 atoms): 20 to 109 s each on 8 vCPUs (AMD EPYC, Intel Xeon).", "r²SCAN+rVV10 single point of a molecule in our DFT code, with a search for lower electronic states, 3 runs (9 to 21 atoms): 29 to 57 s each on 8 vCPUs (AMD EPYC).", "r²SCAN+rVV10 search for saddles and their ends in our DFT code, with the learned potential PET-MAD choosing the steps (147 atoms): 2,099 s on 16 vCPUs (AMD EPYC).", "search for the lowest product with the learned potential PET-MAD and D3(BJ) (147 atoms): 499 s on 16 vCPUs (Intel Xeon).", "rev-vdW-DF2 single point in our DFT code, with a search for lower electronic states, 2 runs (126 to 138 atoms): 54 to 103 s each on 16 vCPUs (AMD EPYC).", "RPBE single point in our DFT code, with a search for lower electronic states, 2 runs (126 to 138 atoms): 48 to 85 s each on 16 vCPUs (AMD EPYC).", "HSE06-D3(BJ) single point in our DFT code, with a search for lower electronic states, 2 runs (126 to 138 atoms): 24 to 28 s each on one H200.", "ωB97M-V single point in our DFT code, with a search for lower electronic states, 2 runs (126 to 138 atoms): 51 to 61 s each on one H200.", "rev-vdW-DF2 single point of a molecule in our DFT code, with a search for lower electronic states, 2 runs (9 to 21 atoms): 29 to 95 s each on 8 vCPUs (AMD EPYC, Intel Xeon).", "RPBE single point of a molecule in our DFT code, with a search for lower electronic states, 2 runs (9 to 21 atoms): 10 to 19 s each on 8 vCPUs (AMD EPYC).", "HSE06-D3(BJ) single point of a molecule in our DFT code, with a search for lower electronic states (21 atoms): 14 s on one H200.", "ωB97M-V single point of a molecule in our DFT code, with a search for lower electronic states (21 atoms): 15 s on one H200.", "HSE06-D3(BJ) single point of a molecule in our DFT code, with a search for lower electronic states (9 atoms): 20 s on 8 vCPUs (AMD EPYC).", "ωB97M-V single point of a molecule in our DFT code, with a search for lower electronic states (9 atoms): 226 s on 8 vCPUs (Intel Xeon).", "rev-vdW-DF2 single points on 6 structures in our DFT code, with a search for lower electronic states (147 atoms): 763 s on 16 vCPUs (AMD EPYC).", "RPBE single points on 6 structures in our DFT code, with a search for lower electronic states (147 atoms): 414 s on 16 vCPUs (Intel Xeon).", "HSE06-D3(BJ) single points on 6 structures in our DFT code, with a search for lower electronic states (147 atoms): 136 s on one H200.", "ωB97M-V single points on 6 structures in our DFT code, with a search for lower electronic states (147 atoms): 335 s on one H200.", "r²SCAN+rVV10 force constants by finite differences in our DFT code, 7 runs (126 to 147 atoms): 416 to 1,205 s each on 16 vCPUs (AMD EPYC, Intel Xeon).", "r²SCAN+rVV10 force constants by finite differences in our DFT code, 2 runs (9 to 21 atoms): 51 to 315 s each on 8 vCPUs (AMD EPYC)."]}